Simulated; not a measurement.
{"formula": "Rb2PbW3O12", "space_group": "R-3m", "property": "Bader charges", "method": {"name": "r²SCAN, with Bader's analysis of the density", "program": "our DFT code", "known_error": "In our tests on over 100 crystals, our DFT code's and VASP's mean charges of an element differed by 0.01 e in the median, and by about 0.3 e at most, in perchlorates, where our DFT code's match a calculation with all the electrons."}, "notes": ["A Bader charge is not an oxidation state: in a salt it's usually smaller, and in an alloy it also counts how the atoms share the space.", "Our own script averages the atoms' charges, and gives any maximum of the density on a bond between two like atoms of a non-metal or metalloid to those atoms.", "The values leave out spin–orbit coupling.", "The remaining notes are on the crystal's structure and ground state.", "The gap in r²SCAN is typically 20 to 30% too narrow, by our tests.", "With spin–orbit coupling a gap in r²SCAN is usually too narrow, so it needn't be nearer the real one than the gap without."], "structure": {"cell": {"a": 7.341, "c": 18.262}, "sites": [["Rb", "6c", 0, 0, 0.3704], ["Pb", "3a", 0, 0, 0], ["W", "9d", 0.5, 0, 0.5], ["O", "18h", 0.1219, 0.8781, 0.1804], ["O", "18h", 0.1412, 0.8588, 0.9349]], "relaxed_in": "r²SCAN", "starting_structure": "a calculated one from the Alexandria database"}, "values": {"mean_charges_e": {"Rb": 0.92, "Pb": 2.24, "W": 3.19, "O": -1.14}, "mean_basin_volumes_Å3": {"Rb": 30.0, "Pb": 13.5, "W": 8.6, "O": 15.3}}, "ground_state": {"method": "r²SCAN", "program": "our DFT code", "energy_above_hull_meV_per_atom": 36, "magnetic_order": "none"}, "run_times": {"this_property": ["Our DFT code, r²SCAN single point with Bader charges (18 atoms, 5×5×5 k-mesh): 39 s on 4 vCPUs (Intel Xeon)."]}}